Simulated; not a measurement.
{"formula": "Na4YNp3Se8", "space_group": "R-3m", "property": "Mössbauer parameters", "of": {"nucleus": "237Np"}, "method": {"name": "r²SCAN+rVV10", "program": "dft", "known_error": "In our tests its isomer shifts missed 6 measured ones by 6 mm/s on average, of a range of 92."}, "notes": ["The parameters are for atoms at rest. They are calculated with harder PAW data than usual. Velocities are for the γ ray of 59.54 keV. The coupling is eQVzz, for the ground level's tabulated quadrupole moment Q of +3886 mb (Stone, IAEA, INDC(NDS)-0833, 2021).", "The isomer shift is against NpAl₂, from the density at the nucleus by a straight line that is fitted to the measured shifts of 6 sites. So few sites, of which only one is in a metal, make the known error itself unsure. The one of Np(VI) was missed by 16 mm/s when it was left out of the fit. We haven't compared this nucleus's calculated couplings with measured ones.", "Spin–orbit coupling is left out, which can move the gradients at and beside Np. In our tests it moved some heavy elements' by next to nothing, and Bi's in Bi₂Se₃ by over half.", "The gradients are those of the magnetic state, whose order, uneven filling of the orbitals or slight distortion can give a site a gradient or an asymmetry that the structure's symmetry forbids.", "The remaining notes are on the crystal's structure and ground state.", "A partly filled 5f shell has several states in r²SCAN, and a calculation can end in one that is up to 0.1 eV per atom above the lowest, with another gap and another ranking of the magnetic orders.", "The ground state's moments on neptunium are the spins alone, without the orbital moments that spin–orbit coupling brings. The real moments on neptunium, and their order, may be quite different, or they may vanish.", "r²SCAN puts the filled 5f levels of neptunium too high and the empty ones too low, so the real gap may be much wider than r²SCAN's.", "r²SCAN+rVV10 can choose the wrong magnetic order, or give one to a crystal that really has none."], "caution": "The crystal's structure or ground state is in some doubt; see the notes after the results.", "structure": {"cell": {"a": 8.428, "c": 20.504}, "sites": [["Na", "3a", 0, 0, 0], ["Na", "9e", 0.5, 0, 0], ["Y", "3b", 0, 0, 0.5], ["Np", "9d", 0.5, 0, 0.5], ["Se", "6c", 0, 0, 0.246], ["Se", "18h", 0.1635, 0.8365, 0.5788]], "relaxed_in": "r²SCAN+rVV10", "starting_structure": "a calculated one from the Alexandria database"}, "values": {"sites": {"Np": {"isomer_shift_mm_per_s": 23, "quadrupole_coupling_mm_per_s": null}}}, "ground_state": {"method": "r²SCAN+rVV10", "program": "dft", "energy_above_hull_meV_per_atom": 1, "magnetic_order": "ferromagnetic", "kind_of_order_is_decided_in_this_method": false}, "notes_on_the_results": {"notes": ["At Np the calculation gives a quadrupole coupling eQVzz of +19.05 mm/s, from Vzz = +9.73 at 66° to its shortest bond (to Se) and η = 0.11, with Vzz in 10²¹ V/m².", "No quadrupole coupling is given as a value, since the f shell may be partly filled, and this calculation can't be relied on for which of its orbitals are filled.", "No hyperfine field is given, since at Np it usually comes mostly from the 5f electrons' orbital moment, which needs spin–orbit coupling.", "The remaining notes are on the crystal's structure and ground state.", "The magnetic order is undecided, since the lowest states are too close to rank with confidence.", "The gap depends on the order: in r²SCAN+rVV10 and on the same k-points, another state, with opposed spins and no net moment, has a gap that is 0.15 eV wider."]}, "run_times": {"this_property": ["r²SCAN+rVV10 single point with electric field gradients (16 atoms, 98 k-points, spin-polarised, 800 eV cutoff): 26 min on 16 vCPUs (Intel Xeon)."]}}